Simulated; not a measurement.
{"material": "P2₁/m NbSe₃(10-1) on Cmcm TiSi₂(021)", "family": "joints between two conductors", "design": {"substrate": "TiSi2 Cmcm", "film": "NbSe3", "fit": 1}, "method": "One abrupt interface between two stoichiometric slabs in vacuum, at 0 K, with the film strained to the substrate. Indices are on the axes of each space group's standard setting. Each crystal was relaxed beforehand in r²SCAN+rVV10 in VASP. The learned potential PET-MAD ranked its faces and endings, and with D3 chose the arrangement, and but for magnetic metals and some other magnets set the film's thinning and inner displacements and each slab's far face, which DFT holds as they are. r²SCAN+rVV10 in our DFT code (PAW, 480 eV, dipole correction) relaxed up to 6 Å on each side of the interface, and the same atoms of each slab alone, for up to three pairs of endings. The values are those of the pair with the highest work of separation less the cost of its two cuts, which is the potential's less what the bare slabs gain in DFT.", "check_against_measurements": {"summary": "The works were compared with published values for 30 pairs. The 6 pairs of solid elements, whose values rest on estimated surface energies, were 0.27 J/m² off (root mean square), but the 24 of a metal on a carbide, nitride or boride, mostly measured as liquid drops and then raised by 28% (the median by which the solid metals' calculated surface energies exceed their liquids' measured surface tensions), were 1.3 J/m² too high on average, and their differences hardly beat predicting none (1.15 against 1.26 J/m²). The work functions of 41 faces, nearly all of elements, were 0.31 eV off, and 0.11 eV too low on average. Works between other compounds, and the distance, are unchecked. About a fifth of the library was added after this comparison: most of its magnets, ordered alloys and semimetals, every crystal of over 24 atoms, and those with Pr, Nd or a noble gas.", "properties": {"work of separation": {"bar": "missed, with an error in a change of 1.18 J/m², against a bar of 0.45 and 1.44 for predicting no change", "least_change_taken_as_resolved": "1.45 J/m²"}, "contact potential": {"bar": "missed, with an error in a change of 0.41 eV, against a bar of 0.30 and 0.82 for predicting no change", "least_change_taken_as_resolved": "0.45 eV"}}}, "warnings": ["Nothing tests how far the two crystals would react in time, or whether this interface could be grown. Other faces, endings or oxygen contents can give very different values."], "substrate": {"formula": "TiSi2", "space_group": "Cmcm", "lattice_lengths_A": [3.522, 13.501, 3.563], "face": "(021)", "cells_in_the_ending": 1, "outer_planes_before_relaxing": "Si, Si at 0.4 Å, Ti₂ at 1.2 Å, Si at 1.9 Å", "on_the_relaxed_bare_face": "each element's outermost atom lies at a depth of 0.0 Å for Si and 1.0 Å for Ti", "bare_work_function_eV": 4.92}, "film": {"formula": "NbSe3", "space_group": "P2_1/m", "lattice_lengths_A": [10.082, 3.496, 15.575], "face": "(10-1)", "cells_in_the_ending": 1, "outer_planes_before_relaxing": "Se, Se₄ at 0.9 Å, Se at 1.5 Å, Nb₂ at 2.1 Å", "on_the_relaxed_bare_face": "each element's outermost atom lies at a depth of 0.0 Å for Se and 2.0 Å for Nb", "note": "The lattice lengths are the unstrained crystal's, and the bare levels the strained film's.", "bare_work_function_eV": 4.76}, "fit": "1 cell of NbSe₃(10-1) on 2 of TiSi₂(021), with [010] along [100], in 53.8 Å² and 96 atoms; the film is strained by +0.8% and −2.8% in the plane and +0.7% along its normal", "values": {"work_of_separation_J_per_m2": 0.56, "shortest_distance_across_A": 2.51, "contact_potential_eV": -0.16}, "standard_errors": {}, "definitions": {"work_of_separation_J_per_m2": "The energy to part the interface into two relaxed slabs, with the film still strained.", "shortest_distance_across_A": "The shortest distance between an atom of the substrate and one of the film.", "contact_potential_eV": "The film's work function less the substrate's, on the bare faces that join."}, "search": ["the learned potential PET-MAD, with D3's dispersion, relaxed 32 placings, and has a work of separation of 0.91 J/m² for this one", "TiSi₂ ends, before relaxing and in one cell of its face, in Si, Si at 0.4 Å, Ti₂ at 1.2 Å, Si at 1.9 Å", "NbSe₃ ends, before relaxing and in one cell of its face, in Se, Se₄ at 0.9 Å, Se at 1.5 Å, Nb₂ at 2.1 Å"], "other_endings": [], "bonding": "shortest distance across 2.51 Å (Se–Si, the film's atom first); contacts within 1.17 times their covalent radii and 0.7 Å of both atoms' shortest: Se–Si 3.7 per nm² at 2.51 Å, Se–Ti 3.7 per nm² at 2.63–3.22 Å", "structure": {"cell_A": [[3.522, 0.0, 0.0], [0.0, 15.267, 0.0], [0.0, 0.0, 44.8]], "symbols": "Si Si Ti Ti Si Si Si Si Ti Ti Si Si Si Si Ti Ti Si Si Si Si Ti Ti Si Si Si Si Ti Ti Si Si Si Si Ti Ti Si Si Si Si Ti Ti Si Si Si Si Ti Ti Si Si Se Se Se Se Se Se Nb Nb Nb Se Se Se Se Se Se Nb Nb Nb Se Se Se Se Se Se Se Se Se Se Se Se Nb Nb Nb Se Se Se Se Se Se Nb Nb Nb Se Se Se Se Se Se", "substrate_atoms": 48, "positions_from_the_learned_potential_A": [[3.52, 2.65, 7.12], [3.52, 6.15, 7.47], [1.76, 1.04, 8.17], [1.76, 4.28, 8.39], [1.76, 6.87, 8.99], [3.52, 2.44, 9.42], [3.52, 4.68, 10.22], [1.76, 0.11, 10.62], [1.76, 2.67, 11.29], [1.76, 5.97, 11.56], [0.0, 0.9, 12.18], [3.52, 4.03, 12.54], [0.0, 6.25, 13.38], [1.76, 1.75, 13.73], [1.76, 4.29, 14.4], [1.76, 7.59, 14.67], [0.0, 2.52, 15.28], [0.0, 5.66, 15.7], [1.76, 0.24, 16.4], [1.76, 3.34, 16.92], [1.77, 5.97, 17.52], [0.0, 1.49, 17.68], [0.0, 4.21, 18.37], [0.0, 7.51, 18.8], [1.76, 10.29, 7.12], [1.76, 13.79, 7.47], [3.52, 8.67, 8.17], [3.52, 11.91, 8.39], [0.0, 14.5, 8.99], [1.76, 10.08, 9.42], [1.76, 12.31, 10.22], [0.0, 7.74, 10.62], [3.52, 10.3, 11.29], [3.52, 13.61, 11.56], [1.76, 8.54, 12.18], [1.76, 11.66, 12.54], [1.76, 13.88, 13.38], [0.0, 9.38, 13.79], [0.0, 11.92, 14.41], [0.0, 15.23, 14.6], [1.76, 10.17, 15.41], [1.76, 13.25, 15.67], [0.0, 7.9, 16.52], [0.0, 11.08, 17.14], [0.0, 13.71, 17.38], [1.77, 9.24, 17.88], [1.76, 12.15, 18.51], [1.76, 15.1, 18.76], [1.76, 14.04, 37.68], [3.52, 4.23, 36.91], [0.0, 6.85, 36.87], [3.52, 1.39, 36.77], [0.0, 9.35, 36.59], [1.76, 12.23, 36.13], [3.52, 14.16, 35.7], [1.76, 2.9, 35.47], [1.76, 7.97, 35.2], [1.76, 5.44, 34.26], [1.76, 0.26, 34.29], [1.76, 10.39, 33.97], [3.52, 2.93, 33.5], [0.0, 13.04, 33.18], [0.0, 7.89, 33.2], [3.52, 5.35, 32.28], [3.52, 10.43, 31.99], [1.76, 14.4, 31.77], [0.0, 1.06, 31.36], [1.76, 3.98, 30.87], [1.76, 11.94, 30.67], [1.76, 6.42, 30.58], [1.76, 9.1, 30.55], [3.52, 14.55, 29.78], [1.76, 2.04, 28.14], [3.52, 7.5, 27.37], [3.52, 10.17, 27.34], [0.0, 4.66, 27.25], [0.0, 12.61, 27.05], [1.76, 0.27, 26.55], [3.52, 2.19, 26.15], [1.76, 6.17, 25.92], [1.76, 11.24, 25.63], [1.76, 8.7, 24.73], [1.76, 3.55, 24.75], [1.76, 13.65, 24.38], [3.52, 6.25, 24.0], [0.0, 1.12, 23.57], [0.0, 11.13, 23.62], [0.0, 8.6, 22.74], [0.0, 13.62, 22.42], [1.76, 2.53, 22.11], [3.52, 4.46, 22.01], [1.76, 7.13, 21.4], [1.76, 15.22, 21.18], [1.76, 9.54, 20.93], [1.76, 12.2, 20.96], [0.0, 2.46, 20.05]], "relaxed_positions_A": [[3.52, 2.65, 7.12], [3.52, 6.15, 7.47], [1.76, 1.04, 8.17], [1.76, 4.28, 8.39], [1.76, 6.87, 8.99], [3.52, 2.44, 9.42], [3.52, 4.68, 10.22], [1.76, 0.11, 10.62], [1.76, 2.67, 11.29], [1.76, 5.97, 11.56], [0.0, 0.9, 12.18], [3.52, 4.03, 12.54], [0.0, 6.25, 13.38], [1.76, 1.76, 13.76], [1.76, 4.33, 14.41], [1.76, 7.62, 14.69], [-0.0, 2.57, 15.32], [-0.0, 5.7, 15.71], [1.76, 0.31, 16.47], [1.76, 3.42, 16.98], [1.76, 6.06, 17.53], [-0.0, 1.61, 17.79], [-0.0, 4.3, 18.37], [-0.0, 7.57, 18.79], [1.76, 10.29, 7.12], [1.76, 13.79, 7.47], [3.52, 8.67, 8.17], [3.52, 11.91, 8.39], [0.0, 14.5, 8.99], [1.76, 10.08, 9.42], [1.76, 12.31, 10.22], [0.0, 7.74, 10.62], [3.52, 10.3, 11.29], [3.52, 13.61, 11.56], [1.76, 8.54, 12.18], [1.76, 11.66, 12.54], [1.76, 13.88, 13.38], [-0.0, 9.4, 13.8], [-0.0, 11.97, 14.43], [-0.0, 15.25, 14.65], [1.76, 10.23, 15.42], [1.76, 13.32, 15.69], [-0.0, 7.95, 16.51], [-0.0, 11.1, 17.16], [-0.0, 13.75, 17.45], [1.76, 9.28, 17.89], [1.76, 12.1, 18.53], [1.76, 15.18, 18.81], [1.76, 13.88, 37.82], [3.52, 4.08, 37.05], [0.0, 6.7, 37.0], [3.52, 1.23, 36.91], [0.0, 9.2, 36.73], [1.76, 12.08, 36.26], [3.52, 14.01, 35.84], [1.76, 2.75, 35.61], [1.76, 7.82, 35.34], [1.76, 5.28, 34.4], [1.76, 0.11, 34.43], [1.76, 10.24, 34.11], [3.52, 2.78, 33.64], [-0.0, 12.89, 33.32], [0.0, 7.73, 33.34], [3.52, 5.2, 32.42], [3.52, 10.27, 32.13], [1.76, 14.25, 31.91], [0.0, 0.91, 31.5], [1.76, 3.83, 31.0], [1.76, 11.79, 30.81], [1.76, 6.27, 30.72], [1.76, 8.95, 30.69], [3.52, 14.4, 29.92], [1.76, 1.89, 28.28], [3.52, 7.35, 27.51], [3.52, 10.02, 27.48], [0.0, 4.5, 27.39], [0.0, 12.46, 27.19], [1.76, 0.12, 26.69], [3.52, 2.03, 26.29], [1.76, 6.02, 26.06], [1.76, 11.08, 25.77], [1.76, 8.55, 24.84], [1.76, 3.4, 24.89], [1.76, 13.51, 24.52], [3.52, 6.05, 24.09], [-0.0, 0.94, 23.75], [0.0, 11.0, 23.76], [-0.0, 8.45, 22.86], [-0.0, 13.52, 22.59], [1.76, 2.32, 22.33], [3.52, 4.28, 22.0], [1.76, 7.03, 21.47], [1.76, 15.1, 21.32], [1.76, 9.48, 21.1], [1.76, 12.14, 21.03], [-0.0, 2.39, 20.3]], "largest_force_eV_per_A": 0.058}, "run_times": ["structure search with the learned potential PET-MAD and D3 (96 atoms): 204 s on 16 vCPUs (AMD EPYC).", "r²SCAN+rVV10 relaxation of a slab in our DFT code, 3 runs (48 to 96 atoms): 61 to 564 s each on 16 vCPUs (Intel Xeon).", "r²SCAN+rVV10 single point of a slab in our DFT code, 3 runs (48 to 96 atoms): 47 to 181 s each on 16 vCPUs (Intel Xeon)."]}